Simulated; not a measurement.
{"formula": "Ca2Ag5Zn4", "space_group": "Immm", "property": "plasma frequency and Fermi velocity", "method": {"name": "r²SCAN", "program": "The DFT code and BoltzTraP2 26.3.1", "known_error": "In our tests on 28 metals, its plasma frequencies missed the measured ones by 13% in the median and were mostly too high, most of all in the magnets Fe and FeSn, at 1.7 and 2.6 times the measured."}, "notes": ["BoltzTraP2 interpolated the bands from 8092 irreducible k-points. The sums over the Fermi surface are at 300 K, without spin–orbit coupling. The plasma frequency is Drude's, unscreened. All electrons are taken to have one mean free path λ, which isn't calculated. Correlations that make electrons heavier are left out."], "structure": {"cell": {"a": 5.603, "b": 8.981, "c": 8.675}, "sites": [["Ca", "4i", 0, 0, 0.234], ["Ag", "2b", 0, 0.5, 0.5], ["Ag", "8n", 0.2486, 0.2793, 0], ["Zn", "8l", 0, 0.3411, 0.2516]], "relaxed_in": "r²SCAN", "starting_structure": "a calculated one from the Alexandria database"}, "values": {"plasma_frequency_eV": 5.33, "rms_fermi_velocity_1e5_m_per_s": 8.08, "resistivity_times_mean_free_path_1e-16_ohm_m2": 15.0, "lowest_plasma_frequency_eV": 4.17, "highest_plasma_frequency_eV": 6.46, "resistivity_times_mean_free_path_along_best_axis_1e-16_ohm_m2": 11.3, "resistivity_times_mean_free_path_along_worst_axis_1e-16_ohm_m2": 22.0}, "ground_state": {"method": "r²SCAN", "program": "dft", "energy_above_hull_meV_per_atom": 76, "magnetic_order": "none"}, "notes_on_the_results": {"notes": ["The plasma frequency is 6.46 eV along c, 5.13 along a and 4.17 along b, with a root mean square of 5.33. On their own k-mesh, these sums have 0.33 states per eV and atom at the Fermi level.", "The resistivity times λ is 11.3 × 10⁻¹⁶ Ω m² along c, 15.1 along a and 22.0 along b, with a harmonic mean of 15.0."]}, "run_times": {"this_property": ["r²SCAN single point with band energies, 20 runs (11 atoms, 256 k-points): from 9 s (bands at 407 k-points) to 70 s (bands at 1,012 k-points) on 16 vCPUs, summing to 12 min.", "BoltzTraP2, band interpolation and Boltzmann transport, 5 runs (11 atoms): from 9 s (5 bands, 71 irreducible k-points) to 63 s (6 bands, 2,902 irreducible k-points) on 4 vCPUs (AMD EPYC), summing to 1.9 min.", "BoltzTraP2, band interpolation and Boltzmann transport (11 atoms, 6 bands, 8,092 irreducible k-points): 3.6 min on 32 vCPUs (AMD EPYC).", "Together these used 5.3 vCPU-hours."]}}